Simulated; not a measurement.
{"series": "A molecule parts over two of the surface's atoms (the etchant: HCl; the proton's relay: none; the surface: bare amorphous HfO₂; the atoms to which its halves are drawn: Hf and O; the earlier steps' gas: HCl)", "what_changes": "the number of earlier steps on that atom", "about": "These values are gathered from the members' own records, and the series may have further members that aren't given here. A pair of members is compared in the methods that have both. The methods disagree on it if two put it in opposite orders, each by more than any stated margin, and it's otherwise too close to tell if one is within that margin. Signs are counted likewise. A percentage is null where the mean size is within the margin. Agreement between methods doesn't show that they're right.", "quantities": [{"quantity": "the adsorption energy, in eV", "methods_and_checks": ["Plane-wave PAW DFT on slabs in the DFT code, with no zero-point terms. A learned potential proposed the structures, r²SCAN+rVV10 converged them, and any other method is a single point on those. This sort of step hasn't been checked against measurements. Where 17 saddles from the same search were set against experiments, mostly for small molecules on silicon and metals, r²SCAN+rVV10's energy from the gas was off by 0.38 eV on average (70% of their mean size), and too low in 16. RPBE has no dispersion term, so can put a state that dispersion binds, as it does a large adsorbed molecule, far too high. The methods' agreement is therefore also counted without it."], "members": [{"member": "0", "note": "Its own record lists a doubt.", "r²SCAN+rVV10": -0.42, "HSE06-D3(BJ)": -0.44, "rev-vdW-DF2": -0.34, "RPBE": 0.07, "ωB97M-V": -0.39}, {"member": "1", "note": "Its own record lists a doubt. It's at Hf79, which its earlier steps chose, so other members may be at other sites of the glass.", "r²SCAN+rVV10": -0.62, "HSE06-D3(BJ)": -0.63, "rev-vdW-DF2": -0.51, "RPBE": 0.05, "ωB97M-V": -0.59}], "agreement": {"margin": 0.03, "all methods but RPBE": {"on_each_member's_sign": {"agree": 2, "disagree": 0}, "on_each_pair's_order": {"agree": 1, "disagree": 0}}, "all methods": {"on_each_member's_sign": {"agree": 0, "disagree": 2}, "on_each_pair's_order": {"agree": 0, "disagree": 0, "too_close_to_tell": 1}}, "HSE06-D3(BJ) against r²SCAN+rVV10": {"on_each_member's_sign": {"agree": 2, "disagree": 0}, "on_each_pair's_order": {"agree": 1, "disagree": 0}, "mean_difference": -0.015, "mean_absolute_difference_as_percent_of_the_mean_size": 2.9, "mean_absolute_difference_in_changes_between_members_as_percent_of_their_mean_size": 5.0}, "rev-vdW-DF2 against r²SCAN+rVV10": {"on_each_member's_sign": {"agree": 2, "disagree": 0}, "on_each_pair's_order": {"agree": 1, "disagree": 0}, "mean_difference": 0.095, "mean_absolute_difference_as_percent_of_the_mean_size": 18.3, "mean_absolute_difference_in_changes_between_members_as_percent_of_their_mean_size": 15.0}, "ωB97M-V against r²SCAN+rVV10": {"on_each_member's_sign": {"agree": 2, "disagree": 0}, "on_each_pair's_order": {"agree": 1, "disagree": 0}, "mean_difference": 0.03, "mean_absolute_difference_as_percent_of_the_mean_size": 5.8, "mean_absolute_difference_in_changes_between_members_as_percent_of_their_mean_size": 0.0}, "RPBE against r²SCAN+rVV10": {"on_each_member's_sign": {"agree": 0, "disagree": 2}, "on_each_pair's_order": {"agree": 0, "disagree": 0, "too_close_to_tell": 1}, "mean_difference": 0.58, "mean_absolute_difference_as_percent_of_the_mean_size": 111.5, "mean_absolute_difference_in_changes_between_members_as_percent_of_their_mean_size": 90.0}}}]}